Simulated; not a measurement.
{"formula": "InAlO3", "space_group": "P6_3/mmc", "property": "lattice thermal conductivity", "of": {"temperature_K": 300}, "method": {"name": "the phonons' Boltzmann equation with three-phonon, four-phonon and isotope scattering, and wave-like tunnelling between branches, on forces from r²SCAN", "program": "The DFT code, phono3py 4.13 and FourPhonon 1.3, with our own scripts for the force constants", "known_error": "In our test of r²SCAN near 300 K on 44 crystals that are bonded in three dimensions, it lay typically 13% above single crystals' measured values and 50% above polycrystals', and one in ten was off by a factor of 2."}, "notes": ["The crystal is taken as perfectly ordered, and any mixing of its elements on one kind of site, as in a solid solution, would usually lower the conductivity, and greatly if their masses differ widely.", "The conductivity is a mean over directions, for the perfect lattice as it is at 0 K, whether or not that survives to this temperature.", "The force constants were fitted to the forces in 68 randomly displaced supercells, with Born charges found by perturbation theory with r²SCAN.", "The strongest bonds set the cubic forces' share, which says little of a loosely held atom.", "The carriers' medians are weighted by the heat that each mode carries, and that of the free path needn't be the product of the other two. These medians follow whichever modes still carry the heat, so more scattering can raise them.", "Branches are counted from the lowest at each wavevector.", "The phonons' mesh has 1,125 wavevectors, and a listed mode's share of the heat is that of all its equivalent wavevectors together. The modes nearest Γ also stand for the longer waves that the mesh misses, so their shares, and those of the lowest frequencies, depend on the mesh.", "Tunnelling between branches is in the conductivity, and is left out of the shares of the heat and of the medians.", "The grains' walls are taken to scatter every phonon. The values by axis within one grain have the bulk crystal's tunnelling.", "An element's sites are numbered in the order in which the structure lists them.", "Wavevectors q are in the reciprocal axes of the conventional cell.", "The remaining notes are on the crystal's structure and ground state.", "The gap in r²SCAN is typically 20 to 30% too narrow, by our tests."], "values": {"conductivity_W_per_m_K": 29, "conductivity_by_axis_W_per_m_K": {"a": 30, "b": 30, "c": 26}, "isotopically_pure_conductivity_W_per_m_K": 29, "conductivity_in_100_nm_grains_W_per_m_K": 15, "conductivity_by_axis_within_one_100_nm_grain_W_per_m_K": {"a": 16, "b": 16, "c": 12}, "frequency_below_which_heat_is_carried_in_100_nm_grains_cm-1": {"50%": 144, "90%": 346}, "percent_of_heat_by_the_lowest_three_branches_in_100_nm_grains": 39, "lattice_thermal_diffusivity_mm2_per_s": 10, "isochoric_heat_capacity_MJ_per_m3_K": 2.75, "heat_carriers": {"median_free_path_nm": 100, "median_speed_km_per_s": 3.7, "median_lifetime_ps": 22, "percent_of_heat_capacity_that_carries_half_the_heat": 1.1}, "frequency_below_which_heat_is_carried_cm-1": {"50%": 86, "90%": 275}, "percent_of_heat_by_frequency_cm-1": {"0 to 50": 23, "50 to 100": 34, "100 to 150": 16, "150 to 200": 8, "200 to 250": 7, "250 to 300": 5, "300 to 350": 3, "350 to 400": 2, "over 400": 4}, "percent_of_heat_by_branch": {"1": 23, "2": 17, "3": 21, "4": 7, "5": 10, "6": 6, "7 to 30": 15}, "modes_that_carry_the_most_heat": [{"branch": 3, "at": "q = (1/15, 0, 1/5)", "equivalent_wavevectors": 12, "frequency_cm-1": 74, "speed_km_per_s": 7.2, "lifetime_ps": 46, "percent_of_heat": 5.4}, {"branch": 1, "at": "q = (1/15, 0, 0)", "equivalent_wavevectors": 6, "frequency_cm-1": 28, "speed_km_per_s": 3.5, "lifetime_ps": 300, "percent_of_heat": 5.4}, {"branch": 3, "at": "q = (1/15, 0, 0)", "equivalent_wavevectors": 6, "frequency_cm-1": 58, "speed_km_per_s": 7.1, "lifetime_ps": 72, "percent_of_heat": 5.2}, {"branch": 1, "at": "q = (1/15, 0, 1/5)", "equivalent_wavevectors": 12, "frequency_cm-1": 38, "speed_km_per_s": 4.0, "lifetime_ps": 110, "percent_of_heat": 4.1}, {"branch": 2, "at": "q = (1/15, 0, 1/5)", "equivalent_wavevectors": 12, "frequency_cm-1": 39, "speed_km_per_s": 3.9, "lifetime_ps": 96, "percent_of_heat": 3.3}, {"branch": 2, "at": "q = (1/15, 0, 0)", "equivalent_wavevectors": 6, "frequency_cm-1": 36, "speed_km_per_s": 4.4, "lifetime_ps": 120, "percent_of_heat": 3.2}, {"branch": 3, "at": "q = (0, 0, 1/5)", "equivalent_wavevectors": 2, "frequency_cm-1": 43, "speed_km_per_s": 7.5, "lifetime_ps": 120, "percent_of_heat": 2.3}, {"branch": 1, "at": "q = (0, 0, 1/5)", "equivalent_wavevectors": 2, "frequency_cm-1": 26, "speed_km_per_s": 4.6, "lifetime_ps": 220, "percent_of_heat": 1.6}], "heat_capacity_weighted_anharmonic_linewidth_percent_of_frequency": 1.0, "cubic_forces_at_classical_thermal_displacements_percent_of_harmonic": 14, "four_phonon_percent_of_heat_carrying_phonons_scattering": 3, "tunnelling_percent_of_conductivity": 1}, "structure": {"cell": {"a": 3.251, "c": 11.871}, "sites": [["In", "2a", 0, 0, 0], ["Al", "2c", "1/3", "2/3", 0.25], ["O", "2b", 0, 0, 0.25], ["O", "4f", "1/3", "2/3", 0.0917]], "relaxed_in": "r²SCAN", "starting_structure": "a calculated one from the Materials Project"}, "ground_state": {"method": "r²SCAN", "program": "dft", "energy_above_hull_meV_per_atom": 32, "magnetic_order": "none"}, "notes_on_the_results": {"notes": ["The conductivity would be 3% higher without four-phonon scattering, and unchanged in the relaxation-time approximation.", "Our own correction for the longest sound waves, which phono3py's mesh samples poorly, gives 13% of the conductivity.", "By the fitted force constants, the lowest optical mode at Γ is 97 cm⁻¹, moving the atoms mostly perpendicular to c, with 88% of its kinetic energy on In and 12% on O (12% on O2); and the lowest mode of the waves that double the cell, at A, is 62 cm⁻¹, moving the atoms mostly perpendicular to c, with 68% of its kinetic energy on In, 21% on O (15% on O2) and 11% on Al.", "A separate calculation of its harmonic spectrum, by frozen waves, found no imaginary mode at its own wavevectors.", "The remaining notes are on the crystal's structure and ground state.", "An estimate puts this formula's other structure higher. It rests on a stored DFT result in the DFT code's r²SCAN+rVV10, shifted by a fit to the scale of the DFT code's r²SCAN. Only the shift depends on a structure that a learned potential relaxed."]}, "run_times": {"this_property": ["Drawing of randomly displaced supercells: 1 s on 4 vCPUs (Intel Xeon).", "r²SCAN single point, 70 runs: from 7 s (30 atoms, 8 k-points) to 18 s (40 atoms, 12 k-points) on 4 vCPUs (AMD EPYC), summing to 14 min.", "r²SCAN single point, 2 runs (50 atoms, 12 k-points): 9 s each on 16 vCPUs (AMD EPYC).", "r²SCAN DFPT permittivity and Born charges with their ground state (10 atoms, 98 k-points, further k-points of its own for the field's response): 10 s on 4 vCPUs (AMD EPYC 9R45).", "phono3py and FourPhonon, phonon Boltzmann transport with three-phonon scattering and randomly sampled four-phonon processes, after a fit of force constants to given forces (10 atoms, 1,125 three-phonon q-points): 4.6 min on 16 vCPUs (AMD EPYC).", "Together these used 2.2 vCPU-hours."]}}